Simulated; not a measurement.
{"formula": "Ba2SrIn2", "space_group": "C2/m", "property": "orbital make-up of the electronic states", "method": {"name": "r²SCAN, with Löwdin's projections of the states", "program": "our DFT code", "known_error": "In our tests on 61 crystals, our DFT code and VASP agreed within 0.05 eV on a centre and 1 point on a share nine times in ten, but another choice of orbitals often changes a share by 10 to 60% of itself, and typically moves a centre by 0.1 eV, or by 0.3 for an early metal's d and 0.7 for a metal's p."}, "notes": ["Our DFT code projects the states on free atoms' orbitals, made orthogonal by Löwdin's method, and our own script averages over energy, so counts and shares are approximate.", "A shell's centre is the mean energy of the middle 80% of its filled states, over all its element's atoms, and its marks are the means around their 10% and 90% points. Its count includes its share of the bonds, so a formally empty shell has one too.", "Energies are from the Fermi level, and states are counted down to −17 eV. A shell may have gaps between its marks, so its centre is a mean and needn't be a level. Weight in a distant band can pull a mark far out, and the centre too.", "Densities of states are of both spins, and are converged to about 5%, except beside narrow peaks and in dips. Those at the Fermi level are averaged over about 0.1 eV, so beside a steep edge they take in its tail.", "The rest of the states lies in shells that aren't named, such as most elements' outer s, or in no orbital, as between the atoms. Most metals' empty p shells aren't projected on, so their neighbours' counts and shares take in part of that weight.", "The empty d shells of Ba and Sr are projected on for the shares, and not for the counts.", "The d shells of Ba and Sr are wide enough to take in part of the neighbours' states, so their weight at the Fermi level can be too high.", "These states are calculated without spin–orbit coupling, which would split Ba 5p and In 5p."], "structure": {"cell": {"a": 10.49, "b": 6.089, "c": 13.225, "beta": 108.45}, "sites": [["Ba", "4i", 0.1211, 0, 0.4033], ["Ba", "4i", 0.2744, 0, 0.7559], ["Sr", "4i", 0.3341, 0, 0.0976], ["In", "4i", -0.0001, 0, 0.1103], ["In", "4i", 0.4455, 0, 0.3853]], "relaxed_in": "r²SCAN", "starting_structure": "a calculated one from the Alexandria database"}, "values": {"filled_shells": {"Ba 5p": {"electrons_per_atom": 6.0, "centre_eV": -14.32, "lower_mark_eV": -14.7, "upper_mark_eV": -14.0}, "In 5s": {"electrons_per_atom": 1.5, "centre_eV": -5.05, "lower_mark_eV": -6.2, "upper_mark_eV": -3.1}, "In 5p": {"electrons_per_atom": 3.1, "centre_eV": -1.08, "lower_mark_eV": -3.7, "upper_mark_eV": -0.3}}, "states_at_the_fermi_level_per_eV_per_atom": 0.61, "mean_states_per_eV_per_atom_in_ranges_from_the_fermi_level": {"−1.5 to 0 eV": 0.85, "−0.3 to 0 eV": 0.79, "0 to 0.3 eV": 0.49, "0 to 1.5 eV": 0.76}, "shares_at_the_fermi_level_percent": {"In 5p": 41, "Ba 5d": 31, "Sr 4d": 18, "In 5s": 2, "the rest": 7}, "states_at_the_fermi_level_per_eV_per_atom_of_its_element": {"Ba 5d": 0.48, "Sr 4d": 0.55, "In 5s": 0.028, "In 5p": 0.63}}, "ground_state": {"method": "r²SCAN", "program": "our DFT code", "energy_above_hull_meV_per_atom": 21, "magnetic_order": "none"}, "notes_on_the_results": {"notes": ["Within 1.5 eV of the Fermi level the density of states, per eV and atom and averaged over about 0.1 eV, is highest (1.20) at the upper end of that range. Within 1.5 eV of the Fermi level it is lowest (0.45) at +0.25 eV."]}, "run_times": {"this_property": ["Our DFT code, r²SCAN single point with density of states, 2 runs (10 atoms, 7×7×7 k-mesh, 13×13×13 k-mesh for the density of states): 1.9 to 2.3 min each on 16 vCPUs (AMD EPYC).", "Of these, the runs added for the analysis of the shells (methods run: r²SCAN) used 31 vCPU-minutes.", "Of these, the runs added for the analysis of the Fermi level (methods run: r²SCAN) used 36 vCPU-minutes.", "A calculation may also rest on runs that weren't added for it."]}}